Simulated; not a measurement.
{"step": "Mo(C6H6)* → Mo* + C6H6*", "abbreviations": {"C6H6": "benzene, C6H6"}, "face": "Mo(321)", "about": "Part of a network of reactions for the thermal atomic layer deposition of Mo on itself. The slab was cut from the crystal at rev-vdW-DF2's lattice (a = 3.149 Å), and is 8.2 Å thick, with its lowest 45% of atoms held. It has narrow (110) terraces, between close-packed steps. In rev-vdW-DF2's tests of this slab with Cl, CO and an adatom, a finer k-mesh than the energies' moved an energy of adsorption by up to 0.02 eV (0.9%), a wider cell (where the site was the same) by 0.010 eV (0.5%), and more held layers by 0.007 eV (0.4%), where the percentages are of those energies' mean size.", "method": "Plane-wave PAW DFT in our DFT code. rev-vdW-DF2 made the structures and vibrations, from starts that learned potentials proposed, and r²SCAN+rVV10, optB88-vdW and RPBE are single points on those structures. optB88-vdW is close kin to rev-vdW-DF2, so their agreement shows little, and RPBE has no dispersion, so it binds large fragments too weakly. A star marks what is adsorbed. Each fragment is alone in its cell on a clean face, where a film that grows is crowded and rough. Energies are electronic, with no zero-point energy unless they say so. The slab is Mo66, with its lowest 30 atoms held, in a cell of 1.11 nm² by 25 Å, with a dipole correction. Its k-mesh is 2×2 shifted for structures and 3×3 for energies, which are extrapolated from a Gaussian smearing of 0.2 eV. Each energy had a search for lower electronic states. rev-vdW-DF2's also tested for a magnet, and the other methods have spin only where it found one. Wavenumbers are with the slab held still, so by the reduced mass the stretch of a bond to one of its atoms is too low, by up to about half where that atom is much the lighter. Reactants and products are each at their lowest found, and apart, from runs that aren't among those timed here. Atoms count as bonded within 1.22 times the sum of their covalent radii plus 0.1 Å, and hollows of different stacking aren't told apart.", "search": "The learned potential PET-MAD began 64 scans, and refined the lowest. Another learned potential climbed from 32 copies of the lowest tops. A second search began from a low pose of Mo(C6H6)* that DFT had relaxed. DFT tried 3 of the lowest paths, and a lower one may exist. Moves between sites and conformers are taken to be faster than the step. One calculator jumped between all these structures, which is the likely cause of any warning on its trajectory's energy.", "known_errors": ["Against 15 barriers of small molecules on Ru, Rh, Ir and NiAl, derived from measurements (three are those of functionals that match molecular beams, one of them RPBE), the mean absolute error was 0.41 eV (46% of the mean size) in rev-vdW-DF2, 0.50 (55%) in r²SCAN+rVV10, 0.35 (39%) in optB88-vdW and 0.16 (18%) in RPBE. On average rev-vdW-DF2 put the 7 from the gas 0.56 eV (77%) too low, the 5 splittings on the surface 0.29 eV (31%) too low and the 3 recombinations 0.28 eV (22%) too high. In rev-vdW-DF2, 29 differences between them of over 0.2 eV (0.87 on average) were 58% off, and 86% had the right sign. So rev-vdW-DF2 missed our pass mark (0.2 eV and 25%, with differences under 50% off and 85% right in sign). RPBE met it. Trends between faces are barely tested. No measured case had a halogen, a precursor or a large ligand, or was on Mo or a silicide.", "In all 26 whole reactions that were checked against tabulated enthalpies (of metal halides, carbonyls and RuO₄), all four methods put the way from the gaseous precursor to the film too far uphill, by a mean 1.6 to 1.9 eV a molecule (47% to 57% of the mean size). Their spread doesn't show this error, and how it's shared among the steps is unknown.", "A random 162 steps were searched again on PET-MAD alone, about three times as hard and from another seed. In rev-vdW-DF2 its top was over 0.1 eV lower (about 14% of a typical barrier) in 24, and that much higher in 11. Only 10 of the lower ones were converged saddles that lead to the products, and those were at most 0.5 eV lower.", "As a test of the program alone, VASP made r²SCAN+rVV10 single points on the same structures for 1099 steps of smaller fragments without spin. Its barriers differed from our DFT code's by a mean 0.004 eV (0.6% of their mean size), and by at most 0.03."], "outcome": "The top is a saddle that was converged on DFT's forces, with a negative curvature along its mode. DFT relaxations from its two sides gave the structures before and after it. Those could stop at 0.05 eV/Å, so either may be a shelf and no true minimum.", "top_above_the_reactants_eV": {"rev-vdW-DF2": 0.43, "r²SCAN+rVV10": 0.52, "optB88-vdW": 0.36, "RPBE": 0.33, "range": "0.19 eV, 46% of their mean size (0.16 eV without RPBE)"}, "reaction_energy_eV": {"rev-vdW-DF2": 0.14, "r²SCAN+rVV10": 0.16, "optB88-vdW": 0.1, "RPBE": 0.03, "range": "0.13 eV, 121% of their mean size (0.06 eV without RPBE)", "signs": "too near zero to tell"}, "rates": {"about": "By transition-state theory, at kT/h over the highest in free energy of the top and the two sides, with no tunnelling, diffusion or count of equivalent paths. Where two fragments meet, a constant is per site, and is to be multiplied by both coverages. The adsorbate's atoms vibrate harmonically on a rigid slab, with imaginary modes and those under 50 cm⁻¹ raised to that, which understates the entropy of what is loosely bound.", "°C": [200, 300, 400], "forward": {"rev-vdW-DF2_zero_point_change_to_the_top_eV": 0.02, "rev-vdW-DF2_prefactor_over_the_top_at_300_°C_per_s": "1.0e+13", "log10_rate_constant_per_s": {"rev-vdW-DF2": [8.2, 9.1, 9.7], "r²SCAN+rVV10": [7.2, 8.2, 9.0], "optB88-vdW": [8.9, 9.7, 10.2], "RPBE": [9.2, 9.9, 10.4], "range": [2.0, 1.7, 1.4], "range_without_RPBE": [1.7, 1.5, 1.2]}}, "backward": {"rev-vdW-DF2_zero_point_change_to_the_top_eV": 0.0, "rev-vdW-DF2_prefactor_over_the_top_at_300_°C_per_s": "5.3e+12", "log10_rate_constant_per_s": {"rev-vdW-DF2": [9.6, 10.1, 10.6], "r²SCAN+rVV10": [8.9, 9.6, 10.1], "optB88-vdW": [9.9, 10.5, 10.8], "RPBE": [9.5, 10.1, 10.5], "range": [1.0, 0.9, 0.7], "range_without_RPBE": [1.0, 0.9, 0.7]}}}, "in_rev-vdW-DF2": {"apart": {"Mo(C6H6)*": "Mo to 6 Mo; C to 1 Mo (×2); C to 2 Mo (×4)", "Mo*": "Mo to 6 Mo", "C6H6*": "C to 2 Mo (×4); C to 1 Mo (×2)"}, "along_the_path": {"before": {"eV_against_the_top_on_the_structures_mesh": -0.43, "parting_Mo1–C2_Å": 2.64, "bonded": "Mo to 6 Mo; C to 1 Mo (×2); C to 2 Mo (×4)"}, "top": {"eV_against_the_top_on_the_structures_mesh": 0.0, "parting_Mo1–C2_Å": 3.78, "bonded": "Mo to 6 Mo; C to 2 Mo (×3); C to 1 Mo (×3)"}, "after": {"eV_against_the_top_on_the_structures_mesh": -0.16, "parting_Mo1–C2_Å": 4.5, "bonded": "Mo to 6 Mo; C to 1 Mo (×3); C to 2 Mo (×3)"}}, "at_the_top": {"bonds_to_the_slab_Å": {"Mo1–Mo(s)": [2.42, 2.57, 2.58, 2.9, 3.04, 3.09], "C2–Mo(s)": [2.51, 2.57], "C4–Mo(s)": [2.51, 2.53], "C6–Mo(s)": [2.19], "C8–Mo(s)": [2.45, 2.54], "C10–Mo(s)": [2.36], "C12–Mo(s)": [2.36]}, "own_bonds_Å": {"C2–C4": 1.46, "C4–C6": 1.44, "C6–C8": 1.46, "C8–C10": 1.44, "C2–C12": 1.45, "C10–C12": 1.44}, "bader_charge_e": -1.05, "bader_charges_e": {"Mo1": -0.15, "C2": -0.21, "C4": -0.2, "C6": -0.19, "C8": -0.21, "C10": -0.16, "C12": -0.16}, "work_function_eV": {"clean": 4.45, "with_it": 3.88}, "d_band_centre_of_the_bonded_atoms_when_clean_eV": -0.19, "largest_move_of_a_slab_atom_Å": 0.13, "wavenumbers_cm-1": "63i 85 103 105 137 206 220 237 288 338 424 531 543 577 647 678 720 762 808 816 861 906 930 964 1077 1080 1116 1280 1290 1340 1359 1373 1386 3011 3029 3042 3056 3071 3074", "structure_Å": "Mo1 0.00 0.00 0.71; C2 -1.34 3.46 1.46; H3 -1.83 2.48 1.56; C4 0.08 3.54 1.79; H5 0.59 2.63 2.12; C6 0.67 4.79 2.22; H7 1.57 4.78 2.84; C8 -0.15 5.99 2.15; H9 0.26 6.89 2.62; C10 -1.59 5.86 2.05; H11 -2.22 6.62 2.52; C12 -2.18 4.62 1.67; H13 -3.24 4.44 1.88; Mo(s) -0.96 0.34 -1.48; Mo(s) 1.08 -1.61 -1.46; Mo(s) 2.00 0.82 -0.68; Mo(s) 0.00 2.74 -0.61; Mo(s) -2.98 -0.49 0.02; Mo(s) -0.95 -2.29 0.02; Mo(s) -1.95 4.61 -0.68; Mo(s) 1.04 5.11 0.08; Mo(s) -0.99 7.00 0.08"}}, "notes_on_the_results": {"doubts": ["Mo(C6H6)* has a ring that lies on the slab, and holds its Mo by only one carbon, so it's well on the way to splitting."]}, "run_times": ["a search for a fragment's poses with the learned potential PET-MAD (79 atoms): 620 s on 16 vCPUs (AMD EPYC).", "a search for a step's saddles with the learned potential PET-MAD, 2 runs (79 atoms): 1,266 to 3,633 s each on 16 vCPUs (Intel Xeon).", "rev-vdW-DF2 search for a saddle and its ends in our DFT code, with the learned potential PET-MAD choosing the steps, 3 runs (79 atoms): 719 to 1,351 s each on 16 vCPUs (AMD EPYC, Intel Xeon).", "rev-vdW-DF2 relaxation of a slab in our DFT code (66 atoms): 29 s on 16 vCPUs (AMD EPYC).", "rev-vdW-DF2 single point on a slab in our DFT code, with a search for lower electronic states, 3 runs (66 to 79 atoms): 16 to 766 s each on 16 vCPUs (AMD EPYC, Intel Xeon).", "r²SCAN+rVV10 single point on a slab in our DFT code, with a search for lower electronic states, 2 runs (66 to 79 atoms): 117 to 133 s each on 16 vCPUs (AMD EPYC).", "optB88-vdW single point on a slab in our DFT code, with a search for lower electronic states, 2 runs (66 to 79 atoms): 36 to 89 s each on 16 vCPUs (AMD EPYC).", "RPBE single point on a slab in our DFT code, with a search for lower electronic states, 2 runs (66 to 79 atoms): 34 to 69 s each on 16 vCPUs (AMD EPYC, Intel Xeon).", "searches for saddles and their ends with a learned potential, and not DFT (79 atoms): 26 s on one shared H100.", "rev-vdW-DF2 force constants of an adsorbate by finite differences in our DFT code, 3 runs (79 atoms): 543 to 720 s each on 16 vCPUs (AMD EPYC, Intel Xeon)."]}